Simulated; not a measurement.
{"series": "SiClF2* → SiF2* + Cl*, on the clean faces of conductors", "what_changes": "the face", "about": "These values are gathered from the members' own records, and the series may have further members that aren't given here. A pair of members is compared in the methods that have both. The methods disagree on it if two put it in opposite orders, each by more than any stated margin, and it's otherwise too close to tell if one is within that margin. Signs are counted likewise. A percentage is null where the mean size is within the margin. Agreement between methods doesn't show that they're right.", "quantities": [{"quantity": "the reaction's energy, in eV", "methods_and_checks": ["Plane-wave PAW DFT. rev-vdW-DF2 made the structures and vibrations, from starts that learned potentials proposed, and r²SCAN+rVV10, optB88-vdW and RPBE are single points on those structures. optB88-vdW is close kin to rev-vdW-DF2, so their agreement shows little, and RPBE has no dispersion, so it binds large fragments too weakly. A star marks what is adsorbed. Each fragment is alone in its cell on a clean face, where a film that grows is crowded and rough. Energies are electronic, with no zero-point energy unless they say so. Against 9 binding energies of H, O and small molecules on Ru, Rh and Ir, derived from measurements, the mean absolute error was 0.33 eV (29% of the mean size) in rev-vdW-DF2, 0.49 (43%) in r²SCAN+rVV10, 0.33 (29%) in optB88-vdW and 0.29 (25%) in RPBE. In rev-vdW-DF2, all of them were too strong. RPBE's error is mostly that of NH₃ and two alkanes, which it binds too weakly or not at all. In rev-vdW-DF2, 7 differences between them of over 0.2 eV (0.61 on average) were 25% off, and 100% had the right sign. So rev-vdW-DF2 missed our pass mark (0.2 eV and 25%, with differences under 50% off and 85% right in sign). Trends between faces are barely tested. No measured case had a halogen, a precursor or a large ligand, or was on Mo or a compound."], "members": [{"member": "C49-TiSi₂(021)", "rev-vdW-DF2": -0.47, "r²SCAN+rVV10": -0.51, "optB88-vdW": -0.37, "RPBE": -0.3}, {"member": "C54-TiSi₂(111)", "rev-vdW-DF2": 0.2, "r²SCAN+rVV10": 0.24, "optB88-vdW": 0.26, "RPBE": 0.23}, {"member": "C54-TiSi₂(131)", "rev-vdW-DF2": -0.53, "r²SCAN+rVV10": -0.5, "optB88-vdW": -0.57, "RPBE": -0.6}, {"member": "CoSi(100)", "rev-vdW-DF2": 0.19, "r²SCAN+rVV10": 0.2, "RPBE": 0.14}, {"member": "CoSi₂(110)", "rev-vdW-DF2": 0.09, "r²SCAN+rVV10": -0.04, "optB88-vdW": 0.13, "RPBE": 0.16}, {"member": "CoSi₂(111)", "rev-vdW-DF2": 0.24, "r²SCAN+rVV10": 0.11, "optB88-vdW": 0.32, "RPBE": 0.3}, {"member": "CsCl-type RuSi(110)", "rev-vdW-DF2": 0.48, "r²SCAN+rVV10": 0.58, "optB88-vdW": 0.54, "RPBE": 0.54}, {"member": "HfSi(210)", "rev-vdW-DF2": -0.05, "r²SCAN+rVV10": -0.03, "optB88-vdW": -0.07, "RPBE": -0.15}, {"member": "IrSi(011)", "rev-vdW-DF2": -0.53, "r²SCAN+rVV10": -0.6, "optB88-vdW": -0.5, "RPBE": -0.58}, {"member": "MnP-type RhSi(011)", "rev-vdW-DF2": -0.45, "r²SCAN+rVV10": -0.45, "optB88-vdW": -0.46, "RPBE": -0.52}, {"member": "Mo₃Si(110)", "rev-vdW-DF2": 0.35, "r²SCAN+rVV10": 0.37, "optB88-vdW": 0.38, "RPBE": 0.32}, {"member": "Mo₅Si₃(110)", "rev-vdW-DF2": -0.63, "r²SCAN+rVV10": -0.63, "optB88-vdW": -0.63, "RPBE": -0.6}, {"member": "NbSi₂(10-12)", "rev-vdW-DF2": -0.27, "r²SCAN+rVV10": -0.33, "optB88-vdW": -0.24, "RPBE": -0.31}, {"member": "NiSi(010)", "rev-vdW-DF2": -0.42, "r²SCAN+rVV10": -0.53, "optB88-vdW": -0.39, "RPBE": -0.44}, {"member": "NiSi(111)", "rev-vdW-DF2": -0.47, "r²SCAN+rVV10": -0.53, "optB88-vdW": -0.42, "RPBE": -0.42}, {"member": "NiSi₂(111)", "rev-vdW-DF2": 0.19, "r²SCAN+rVV10": 0.27, "optB88-vdW": 0.2, "RPBE": 0.21}, {"member": "PtSi(011)", "rev-vdW-DF2": -0.3, "r²SCAN+rVV10": -0.27, "optB88-vdW": -0.25, "RPBE": -0.13}, {"member": "TaSi₂(10-12)", "rev-vdW-DF2": -0.13, "r²SCAN+rVV10": -0.16, "optB88-vdW": -0.07, "RPBE": 0.01}, {"member": "Ti₅Si₃(0001)", "note": "SiClF2* has no spin in r²SCAN+rVV10, which would make the slab a stronger magnet. Its energy includes rev-vdW-DF2's change with spin less the clean slab's, of -0.01 eV. SiClF2* had the program's warning on its electronic state: unconfirmed state. Cl* has no spin in r²SCAN+rVV10, which would make the slab a stronger magnet. Its energy includes rev-vdW-DF2's change with spin less the clean slab's, of -0.03 eV. Cl* had the program's warning on its electronic state: unconfirmed state. SiF2* has no spin in r²SCAN+rVV10, which would make the slab a stronger magnet. Its energy includes rev-vdW-DF2's change with spin less the clean slab's, of -0.01 eV. SiF2* had the program's warning on its electronic state: unconfirmed state.", "rev-vdW-DF2": -1.3, "r²SCAN+rVV10": -1.27, "optB88-vdW": -1.28, "RPBE": -0.95}, {"member": "ZrSi₂(021)", "rev-vdW-DF2": -0.57, "r²SCAN+rVV10": -0.62, "optB88-vdW": -0.48, "RPBE": -0.53}, {"member": "hexagonal MoSi₂(10-11)", "rev-vdW-DF2": -0.55, "r²SCAN+rVV10": -0.65, "optB88-vdW": -0.55, "RPBE": -0.43}, {"member": "tetragonal MoSi₂(110)", "rev-vdW-DF2": 0.03, "r²SCAN+rVV10": 0.08, "optB88-vdW": 0.03, "RPBE": -0.04}, {"member": "tetragonal MoSi₂(112)", "rev-vdW-DF2": -0.16, "r²SCAN+rVV10": -0.2, "optB88-vdW": -0.11, "RPBE": 0.01}, {"member": "tetragonal WSi₂(112)", "rev-vdW-DF2": -0.23, "r²SCAN+rVV10": -0.31, "optB88-vdW": -0.17, "RPBE": -0.06}, {"member": "δ-Ni₂Si(100)", "rev-vdW-DF2": 0.1, "r²SCAN+rVV10": 0.05, "optB88-vdW": 0.18, "RPBE": 0.2}]}, {"quantity": "the barrier, as the rise from the reactants to the highest of them, the top and the products, in eV", "methods_and_checks": ["Plane-wave PAW DFT. rev-vdW-DF2 made the structures and vibrations, from starts that learned potentials proposed, and r²SCAN+rVV10, optB88-vdW and RPBE are single points on those structures. optB88-vdW is close kin to rev-vdW-DF2, so their agreement shows little, and RPBE has no dispersion, so it binds large fragments too weakly. A star marks what is adsorbed. Each fragment is alone in its cell on a clean face, where a film that grows is crowded and rough. Energies are electronic, with no zero-point energy unless they say so. Against 15 barriers of small molecules on Ru, Rh, Ir and NiAl, derived from measurements (three are those of functionals that match molecular beams, one of them RPBE), the mean absolute error was 0.41 eV (46% of the mean size) in rev-vdW-DF2, 0.50 (55%) in r²SCAN+rVV10, 0.35 (39%) in optB88-vdW and 0.16 (18%) in RPBE. On average rev-vdW-DF2 put the 7 from the gas 0.56 eV (77%) too low, the 5 splittings on the surface 0.29 eV (31%) too low and the 3 recombinations 0.28 eV (22%) too high. In rev-vdW-DF2, 29 differences between them of over 0.2 eV (0.87 on average) were 58% off, and 86% had the right sign. So rev-vdW-DF2 missed our pass mark (0.2 eV and 25%, with differences under 50% off and 85% right in sign). RPBE met it. Trends between faces are barely tested. No measured case had a halogen, a precursor or a large ligand, or was on Mo or a silicide."], "members": [{"member": "C49-TiSi₂(021)", "note": "In DFT a rough band between a minimum of the reactants and one of the products showed no saddle above both, so the top is the highest minimum on it.", "rev-vdW-DF2": 0.35, "r²SCAN+rVV10": 0.51, "optB88-vdW": 0.38, "RPBE": 0.41}, {"member": "C54-TiSi₂(111)", "note": "On a rigid slab the saddle has no imaginary mode, so its lowest one is left out of the rates.", "rev-vdW-DF2": 0.29, "r²SCAN+rVV10": 0.32, "optB88-vdW": 0.32, "RPBE": 0.23}, {"member": "C54-TiSi₂(131)", "rev-vdW-DF2": 0.0, "r²SCAN+rVV10": 0.01, "optB88-vdW": 0.0, "RPBE": 0.0}, {"member": "CoSi(100)", "rev-vdW-DF2": 0.19, "r²SCAN+rVV10": 0.2, "RPBE": 0.14}, {"member": "CoSi₂(110)", "note": "On a rigid slab the saddle has no imaginary mode, so its lowest one is left out of the rates.", "rev-vdW-DF2": 0.16, "r²SCAN+rVV10": 0.07, "optB88-vdW": 0.2, "RPBE": 0.23}, {"member": "CoSi₂(111)", "rev-vdW-DF2": 0.42, "r²SCAN+rVV10": 0.37, "optB88-vdW": 0.45, "RPBE": 0.49}, {"member": "CsCl-type RuSi(110)", "rev-vdW-DF2": 0.75, "r²SCAN+rVV10": 0.83, "optB88-vdW": 0.79, "RPBE": 0.83}, {"member": "HfSi(210)", "rev-vdW-DF2": 0.08, "r²SCAN+rVV10": 0.13, "optB88-vdW": 0.07, "RPBE": 0.07}, {"member": "IrSi(011)", "rev-vdW-DF2": 0.04, "r²SCAN+rVV10": 0.05, "optB88-vdW": 0.06, "RPBE": 0.09}, {"member": "MnP-type RhSi(011)", "note": "In DFT a rough band between a minimum of the reactants and one of the products showed no saddle above both, so the top is the highest minimum on it.", "rev-vdW-DF2": 0.0, "r²SCAN+rVV10": 0.01, "optB88-vdW": 0.0, "RPBE": 0.0}, {"member": "Mo₃Si(110)", "rev-vdW-DF2": 0.45, "r²SCAN+rVV10": 0.49, "optB88-vdW": 0.46, "RPBE": 0.39}, {"member": "Mo₅Si₃(110)", "rev-vdW-DF2": 0.31, "r²SCAN+rVV10": 0.35, "optB88-vdW": 0.34, "RPBE": 0.19}, {"member": "NbSi₂(10-12)", "rev-vdW-DF2": 0.15, "r²SCAN+rVV10": 0.17, "optB88-vdW": 0.18, "RPBE": 0.2}, {"member": "NiSi(010)", "rev-vdW-DF2": 0.11, "r²SCAN+rVV10": 0.19, "optB88-vdW": 0.16, "RPBE": 0.2}, {"member": "NiSi(111)", "rev-vdW-DF2": 0.25, "r²SCAN+rVV10": 0.27, "optB88-vdW": 0.31, "RPBE": 0.4}, {"member": "NiSi₂(111)", "rev-vdW-DF2": 0.79, "r²SCAN+rVV10": 0.9, "optB88-vdW": 0.87, "RPBE": 0.98}, {"member": "PtSi(011)", "rev-vdW-DF2": 0.35, "r²SCAN+rVV10": 0.43, "optB88-vdW": 0.39, "RPBE": 0.67}, {"member": "TaSi₂(10-12)", "r²SCAN+rVV10": 0.29, "optB88-vdW": 0.29, "RPBE": 0.45}, {"member": "Ti₅Si₃(0001)", "note": "SiClF2* has no spin in r²SCAN+rVV10, which would make the slab a stronger magnet. Its energy includes rev-vdW-DF2's change with spin less the clean slab's, of -0.01 eV. SiClF2* had the program's warning on its electronic state: unconfirmed state. Cl* has no spin in r²SCAN+rVV10, which would make the slab a stronger magnet. Its energy includes rev-vdW-DF2's change with spin less the clean slab's, of -0.03 eV. Cl* had the program's warning on its electronic state: unconfirmed state. SiF2* has no spin in r²SCAN+rVV10, which would make the slab a stronger magnet. Its energy includes rev-vdW-DF2's change with spin less the clean slab's, of -0.01 eV. SiF2* had the program's warning on its electronic state: unconfirmed state. The top has no spin in r²SCAN+rVV10, which would make the slab a stronger magnet. Its energy includes rev-vdW-DF2's change with spin less the clean slab's, of -0.02 eV. The top had the program's warning on its electronic state: unconfirmed state.", "rev-vdW-DF2": 0.78, "r²SCAN+rVV10": 0.83, "optB88-vdW": 0.85, "RPBE": 0.81}, {"member": "ZrSi₂(021)", "rev-vdW-DF2": 0.52, "r²SCAN+rVV10": 0.67, "optB88-vdW": 0.57, "RPBE": 0.69}, {"member": "hexagonal MoSi₂(10-11)", "note": "On a rigid slab the saddle has no imaginary mode, so its lowest one is left out of the rates.", "rev-vdW-DF2": 0.09, "r²SCAN+rVV10": 0.12, "optB88-vdW": 0.12, "RPBE": 0.17}, {"member": "tetragonal MoSi₂(110)", "rev-vdW-DF2": 0.05, "r²SCAN+rVV10": 0.09, "optB88-vdW": 0.04, "RPBE": 0.06}, {"member": "tetragonal MoSi₂(112)", "note": "On a rigid slab the saddle has no imaginary mode, so its lowest one is left out of the rates.", "r²SCAN+rVV10": 0.26, "optB88-vdW": 0.31, "RPBE": 0.48}, {"member": "tetragonal WSi₂(112)", "note": "On a rigid slab the saddle has no imaginary mode, so its lowest one is left out of the rates. The top moves distant atoms of the slab by up to 0.43 Å, so its energy may include a change of the face itself.", "rev-vdW-DF2": 0.19, "r²SCAN+rVV10": 0.15, "optB88-vdW": 0.27, "RPBE": 0.51}, {"member": "δ-Ni₂Si(100)", "rev-vdW-DF2": 0.43, "r²SCAN+rVV10": 0.44, "optB88-vdW": 0.48, "RPBE": 0.44}]}]}